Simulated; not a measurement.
{"formula": "CrZnAl2", "space_group": "I-4m2", "property": "altermagnetism and spin splitting", "method": {"name": "r²SCAN", "program": "dft", "known_error": "Its classing of a given order agreed with a second analysis for all 137 antiferromagnets in our tests, so it is as sure as the calculated order and structure."}, "notes": ["The remaining notes are on the crystal's structure and ground state.", "r²SCAN puts the magnetic metals Cr, Fe and Co too low in energy beside many of their compounds, so one that has been made can seem unstable, most of all where that element is among its competing phases.", "r²SCAN can give a metal moments that are too large, or that the real one lacks, and can choose the wrong order."], "structure": {"cell": {"a": 3.789, "c": 8.1}, "sites": [["Cr", "2a", 0, 0, 0], ["Zn", "2c", 0, 0.5, 0.25], ["Al", "2b", 0, 0, 0.5], ["Al", "2d", 0, 0.5, 0.75]], "relaxed_in": "r²SCAN", "starting_structure": "a calculated one from the Alexandria database"}, "values": {"is_altermagnet": false, "largest_spin_moment_within_a_sphere_μB": 2.98}, "ground_state": {"method": "r²SCAN", "program": "dft", "energy_above_hull_meV_per_atom": 57, "magnetic_order": "antiferromagnetic"}, "notes_on_the_results": {"notes": ["In the calculated order, spins are parallel out to 3.79 Å, and opposed in all of the Cr–Cr pairs at 4.86 Å and in none at 5.36 Å. The real crystal's pattern can be another.", "It isn't an altermagnet, since a translation takes one spin's atoms to the other's, which makes the two spins' bands the same at every k-point. None of the orders that were searched is one."]}}